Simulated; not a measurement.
{"formula": "Sr2Ru2GeSi", "space_group": "P4mm", "property": "Mössbauer parameters", "of": {"nucleus": "99Ru"}, "method": {"name": "r²SCAN", "program": "dft", "known_error": "In our tests its isomer shifts missed 11 measured ones by 0.06 mm/s on average, of a range of 1.9."}, "notes": ["The parameters are for atoms at rest. Velocities are for the γ ray of 89.4 keV. The coupling is eQVzz, for the excited level's tabulated quadrupole moment Q of +231 mb (Stone, IAEA, INDC(NDS)-0833, 2021).", "The isomer shift is against Ru metal, from the density at the nucleus by a straight line that is fitted to the measured shifts of 11 sites. Four of those are complex ions, which we calculated in salts of our own choice. We haven't compared this nucleus's calculated couplings with measured ones."], "structure": {"cell": {"a": 4.326, "c": 7.489}, "sites": [["Sr", "1a", 0, 0, 0], ["Sr", "1b", 0.5, 0.5, 0.3849], ["Ru", "2c", 0.5, 0, 0.6946], ["Ge", "1a", 0, 0, 0.5323], ["Si", "1b", 0.5, 0.5, 0.8329]], "relaxed_in": "r²SCAN", "starting_structure": "a calculated one from the Open Quantum Materials Database"}, "values": {"sites": {"Ru": {"isomer_shift_mm_per_s": -0.4, "quadrupole_coupling_mm_per_s": 0.67, "Vzz_1e21_V_per_m2": 8.59, "asymmetry": 0.16, "Vzz_axis": "along c"}}}, "ground_state": {"method": "r²SCAN", "program": "dft", "energy_above_hull_meV_per_atom": 25, "magnetic_order": "none"}, "notes_on_the_results": {"notes": ["By Löwdin's projections, Ru's d orbitals hold 7.57 electrons, and dxy + dx²−y² − (dxz + dyz)/2 − dz² is −0.30, with z along the axis of Vzz. These counts move charge from anions to cations, so they compare only between sites with like neighbours, and to about 0.03 electron. A positive imbalance makes Vzz more positive, but uneven p orbitals, which aren't counted, often outweigh it."]}, "run_times": {"this_property": ["r²SCAN single point with electric field gradients (6 atoms, 2,744 k-points): 16 s on 16 vCPUs (AMD EPYC).", "r²SCAN single point with electric field gradients (6 atoms, 1,440 k-points): 33 s on 4 vCPUs (AMD EPYC).", "r²SCAN single point (6 atoms, 640 k-points): 25 s on 4 vCPUs (AMD EPYC).", "Together these used 8.1 vCPU-minutes."]}}